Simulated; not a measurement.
{"formula": "CaLaY2In4", "space_group": "R-3m", "property": "orbital make-up of the electronic states", "method": {"name": "r²SCAN, with Löwdin's projections of the states", "program": "our DFT code", "known_error": "In our tests on 61 crystals, our DFT code and VASP agreed within 0.05 eV on a centre and 1 point on a share nine times in ten, but another choice of orbitals often changes a share by 10 to 60% of itself, and typically moves a centre by 0.1 eV, or by 0.3 for an early metal's d and 0.7 for a metal's p."}, "notes": ["Our DFT code projects the states on free atoms' orbitals, made orthogonal by Löwdin's method, and our own script averages over energy, so counts and shares are approximate.", "A shell's centre is the mean energy of the middle 80% of its filled states, over all its element's atoms, and its marks are the means around their 10% and 90% points. Its count includes its share of the bonds, so a formally empty shell has one too.", "Energies are from the Fermi level, and states are counted down to −12 eV, or −17 for La 5d, Y 4d, In 5s and In 5p. A shell may have gaps between its marks, so its centre is a mean and needn't be a level. Weight in a distant band can pull a mark far out, and the centre too.", "Densities of states are of both spins, and are converged to about 5%, except beside narrow peaks and in dips. Those at the Fermi level are averaged over about 0.1 eV, so beside a steep edge they take in its tail.", "The rest of the states lies in shells that aren't named, such as most elements' outer s, or in no orbital, as between the atoms. Most metals' empty p shells aren't projected on, so their neighbours' counts and shares take in part of that weight.", "The empty d shell of Ca is projected on for the shares, and not for the counts.", "The d shells of Ca, La and Y are wide enough to take in part of the neighbours' states, so their weight in the filled states and at the Fermi level can be too high.", "The f shell of La is empty in the free atom, so its count is mixed in from other states, and its weight in the filled states and at the Fermi level depends much on the projection.", "These states are calculated without spin–orbit coupling, which would split In 5p."], "structure": {"cell": {"a": 5.404, "c": 26.688}, "sites": [["Ca", "3a", 0, 0, 0], ["La", "3b", 0, 0, 0.5], ["Y", "6c", 0, 0, 0.252], ["In", "6c", 0, 0, 0.1238], ["In", "6c", 0, 0, 0.3736]], "relaxed_in": "r²SCAN", "starting_structure": "a calculated one from the Alexandria database"}, "values": {"filled_shells": {"La 5d": {"electrons_per_atom": 2.4, "centre_eV": -2.03, "lower_mark_eV": -5.6, "upper_mark_eV": -0.3}, "La 4f": {"electrons_per_atom": 0.1, "centre_eV": -1.13, "lower_mark_eV": -3.3, "upper_mark_eV": -0.2}, "Y 4d": {"electrons_per_atom": 2.0, "centre_eV": -1.94, "lower_mark_eV": -5.5, "upper_mark_eV": -0.3}, "In 5s": {"electrons_per_atom": 1.3, "centre_eV": -5.64, "lower_mark_eV": -6.9, "upper_mark_eV": -3.1}, "In 5p": {"electrons_per_atom": 2.3, "centre_eV": -1.9, "lower_mark_eV": -4.7, "upper_mark_eV": -0.6}}, "states_at_the_fermi_level_per_eV_per_atom": 0.47, "mean_states_per_eV_per_atom_in_ranges_from_the_fermi_level": {"−1.5 to 0 eV": 0.58, "−0.3 to 0 eV": 0.48, "0 to 0.3 eV": 0.6, "0 to 1.5 eV": 1.05}, "shares_at_the_fermi_level_percent": {"Y 4d": 35, "In 5p": 28, "La 5d": 15, "Ca 3d": 9, "In 5s": 6, "La 4f": 3, "the rest": 5}, "states_at_the_fermi_level_per_eV_per_atom_of_its_element": {"Ca 3d": 0.32, "La 5d": 0.57, "La 4f": 0.099, "Y 4d": 0.67, "In 5s": 0.054, "In 5p": 0.26}}, "ground_state": {"method": "r²SCAN", "program": "our DFT code", "energy_above_hull_meV_per_atom": 30, "magnetic_order": "none"}, "notes_on_the_results": {"notes": ["Within 1.5 eV of the Fermi level the density of states, per eV and atom and averaged over about 0.1 eV, is highest (1.72) at +1.25 eV. Within 1.5 eV of the Fermi level it is lowest (0.45) at +0.40 eV."]}, "run_times": {"this_property": ["Our DFT code, r²SCAN single point with density of states, 2 runs (8 atoms, 8×8×8 k-mesh, 14×14×14 k-mesh for the density of states): 29 to 30 s each on 16 vCPUs (AMD EPYC).", "Of these, the runs added for the analysis of the shells (methods run: r²SCAN) used 8.0 vCPU-minutes.", "Of these, the runs added for the analysis of the Fermi level (methods run: r²SCAN) used 7.7 vCPU-minutes.", "A calculation may also rest on runs that weren't added for it."]}}